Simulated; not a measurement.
{"formula": "C2HN3", "space_group": "Cmc2_1", "property": "lattice thermal conductivity", "of": {"temperature_K": 300}, "method": {"name": "the phonons' Boltzmann equation with three-phonon, four-phonon and isotope scattering, and wave-like tunnelling between branches, on forces from r²SCAN", "program": "The DFT code, and phono3py 4.13, with our own scripts for the force constants, the four-phonon rates and the isotopes' scattering", "known_error": "In our test of r²SCAN near 300 K on 44 crystals that are bonded in three dimensions, it lay typically 13% above single crystals' measured values and 50% above polycrystals', and one in ten was off by a factor of 2. None of those was a metal or a magnet, or held hydrogen. Our first tests had four-phonon rates from the quartic constants alone. With this record's method, on r²SCAN's or r²SCAN+rVV10's forces from the DFT code, 68 crystals' conductivities near 300 K lay a median of 12% above their measured values, and missed them by a factor of 1.3 on average. Most of those have no molecular ion."}, "notes": ["The conductivity is a mean over directions, for the perfect lattice as it is at 0 K, whether or not that survives to this temperature.", "The force constants were fitted to the forces in 118 randomly displaced supercells, with Born charges found by perturbation theory with r²SCAN.", "The strongest bonds set the cubic forces' share, which says little of a loosely held atom.", "The carriers' medians are weighted by the heat that each mode carries, and that of the free path needn't be the product of the other two. These medians follow whichever modes still carry the heat, so more scattering can raise them.", "Branches are counted from the lowest at each wavevector.", "The phonons' mesh has 810 wavevectors, and a listed mode's share of the heat is that of all its equivalent wavevectors together. The modes nearest Γ also stand for the longer waves that the mesh misses, so their shares, and those of the lowest frequencies, depend on the mesh.", "The grains' walls are taken to scatter every phonon. The values by axis within one grain include tunnelling.", "The crystal is taken as perfectly ordered, and any mixing of its elements on one kind of site, as in a solid solution, would usually lower the conductivity, and greatly if their masses differ widely.", "Hydrogen's zero-point motion is large, and its effect on the force constants is left out. In our test, r²SCAN gave LiH 1.5 times its measured conductivity, and NaH 3 times a pressed pellet's.", "An element's sites are numbered in the order in which the structure lists them.", "Wavevectors q are in the reciprocal axes of the conventional cell.", "The remaining notes are on the crystal's structure and ground state.", "The gap in r²SCAN is typically 20 to 30% too narrow, by our tests."], "caution": "The crystal's structure or ground state is in some doubt; see the notes after the results.", "values": {"conductivity_W_per_m_K": 180, "conductivity_by_axis_W_per_m_K": {"a": 170, "b": 170, "c": 200}, "isotopically_pure_conductivity_W_per_m_K": 180, "conductivity_in_100_nm_grains_W_per_m_K": 56, "conductivity_by_axis_within_one_100_nm_grain_W_per_m_K": {"a": 52, "b": 53, "c": 63}, "frequency_below_which_heat_is_carried_in_100_nm_grains_cm-1": {"50%": 304, "90%": 559}, "percent_of_heat_by_the_lowest_three_branches_in_100_nm_grains": 73, "lattice_thermal_diffusivity_mm2_per_s": 77, "isochoric_heat_capacity_MJ_per_m3_K": 2.32, "heat_carriers": {"median_free_path_nm": null, "median_speed_km_per_s": 8.3, "median_lifetime_ps": null, "percent_of_heat_capacity_that_carries_half_the_heat": null}, "frequency_below_which_heat_is_carried_cm-1": {"50%": 194, "90%": 410}, "percent_of_heat_by_frequency_cm-1": {"0 to 100": 14, "100 to 200": 37, "200 to 300": 25, "300 to 400": 14, "400 to 500": 5, "500 to 600": 3, "over 600": 3}, "percent_of_heat_by_branch": {"1": 36, "2": 28, "3": 26, "4": 2, "5": 2, "6": 2, "7 to 36": 5}, "modes_that_carry_the_most_heat": [{"branch": 1, "at": "q = (0, 0, 1/9)", "equivalent_wavevectors": 2, "frequency_cm-1": 78, "speed_km_per_s": 8.4, "lifetime_ps": null, "percent_of_heat": null}, {"branch": 3, "at": "q = (1/5, 0, 1/9)", "equivalent_wavevectors": 4, "frequency_cm-1": 180, "speed_km_per_s": 14, "lifetime_ps": null, "percent_of_heat": null}, {"branch": 3, "at": "q = (1/5, 1/9, 1/9)", "equivalent_wavevectors": 8, "frequency_cm-1": 212, "speed_km_per_s": 14, "lifetime_ps": null, "percent_of_heat": null}, {"branch": 1, "at": "q = (0, 1/9, 1/9)", "equivalent_wavevectors": 4, "frequency_cm-1": 104, "speed_km_per_s": 8.3, "lifetime_ps": null, "percent_of_heat": null}, {"branch": 3, "at": "q = (1/5, 0, 0)", "equivalent_wavevectors": 2, "frequency_cm-1": 122, "speed_km_per_s": 14, "lifetime_ps": null, "percent_of_heat": null}, {"branch": 2, "at": "q = (1/5, 0, 0)", "equivalent_wavevectors": 2, "frequency_cm-1": 73, "speed_km_per_s": 8.2, "lifetime_ps": null, "percent_of_heat": null}, {"branch": 1, "at": "q = (0, 1/9, 0)", "equivalent_wavevectors": 2, "frequency_cm-1": 69, "speed_km_per_s": 8.3, "lifetime_ps": null, "percent_of_heat": null}, {"branch": 2, "at": "q = (1/5, 1/9, 0)", "equivalent_wavevectors": 4, "frequency_cm-1": 113, "speed_km_per_s": 9.6, "lifetime_ps": null, "percent_of_heat": null}], "heat_capacity_weighted_anharmonic_linewidth_percent_of_frequency": 0.34, "cubic_forces_at_classical_thermal_displacements_percent_of_harmonic": 8, "four_phonon_percent_of_heat_carrying_phonons_scattering": 5, "tunnelling_percent_of_conductivity": 0}, "structure": {"cell": {"a": 7.628, "b": 4.489, "c": 4.035}, "sites": [["C", "8b", 0.171, 0.1595, 0], ["H", "4a", 0, 0.3872, 0.2992], ["N", "4a", 0, 0.2814, 0.0748], ["N", "8b", 0.1983, 0.1355, 0.6423]], "relaxed_in": "r²SCAN", "starting_structure": "a calculated one from the Open Quantum Materials Database"}, "ground_state": {"method": "r²SCAN", "program": "dft", "energy_above_hull_meV_per_atom": 336, "magnetic_order": "none"}, "notes_on_the_results": {"notes": ["The isotopes' scattering is by Tamura's formula, with each atom's density of modes from our own sum over 27,777 wavevectors, in place of phono3py's widths.", "The four-phonon rates are our own sum of the golden rule. Beside the quartic constants, their amplitude has the cubic ones in second order, which cancel much of the quartic term where stiff bonds swing.", "Resonances, which the three-phonon rates already count, are subtracted from the four-phonon ones, and a rate that then falls below zero is set to zero.", "In a piezoelectric crystal single modes' lifetimes are sensitive to the dynamical quadrupoles, which are left out. So the listed modes have no lifetimes or shares of the heat, and only the speed is given for the carriers.", "The conductivity would be 6% higher without four-phonon scattering, and 1% lower in the relaxation-time approximation.", "Our own correction for the longest sound waves, which phono3py's mesh samples poorly, gives 16% of the conductivity.", "By the fitted force constants, the lowest optical mode at Γ is 415 cm⁻¹, with 74% of its kinetic energy on N (38% on N1 and 36% on N2) and 19% on H; and the lowest mode of the waves that double the cell, at the zone-boundary point q = (1, 0, 0), is 225 cm⁻¹, moving the atoms mostly along b, with 68% of its kinetic energy on N (62% on N2) and 31% on C. A mode can be low because its atoms are heavy, so these shares needn't show which atom is held most loosely.", "A separate calculation of its harmonic spectrum, by frozen waves, found no imaginary mode at its own wavevectors.", "The remaining notes are on the crystal's structure and ground state.", "Another structure of this formula, one from the Materials Project in space group P-1, whose strongest bonds, judged by their lengths, form chains, lies 261 meV per atom below the crystal."]}, "run_times": {"this_property": ["Drawing of randomly displaced supercells: 2 s on 4 vCPUs (AMD EPYC).", "r²SCAN single point, 120 runs: from 5 s (36 atoms, 2×2×2 k-mesh) to 23 s (60 atoms, 12 k-points) on 4 vCPUs (Intel Xeon), summing to 24 min.", "r²SCAN single point, 2 runs (60 atoms, 16 k-points): 5 to 6 s each on 16 vCPUs (Intel Xeon).", "r²SCAN DFPT permittivity and Born charges with their ground state (12 atoms, 120 k-points, further k-points of its own for the field's response): 8 s on 16 vCPUs (Intel Xeon).", "phono3py and our own script, phonon Boltzmann transport with three-phonon scattering and randomly sampled four-phonon processes, after a fit of force constants to given forces (12 atoms, 810 three-phonon q-points): 19 min on 16 vCPUs (AMD EPYC).", "Together these used 6.9 vCPU-hours."]}}